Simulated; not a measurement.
{"formula": "CaRhPdAl5", "space_group": "Imm2", "property": "Bader charges", "method": {"name": "r²SCAN, with Bader's analysis of the density", "program": "our DFT code", "known_error": "In our tests on over 100 crystals, our DFT code's and VASP's mean charges of an element differed by 0.01 e in the median, and by about 0.3 e at most, in perchlorates, where our DFT code's match a calculation with all the electrons."}, "notes": ["Sites are numbered by element in the order of the structure's list, and are given only where an element's atoms differ by 0.05 e or more.", "A Bader charge is not an oxidation state: in a salt it's usually smaller, and in an alloy it also counts how the atoms share the space.", "Our own script averages the atoms' charges, and gives any maximum of the density on a bond between two like atoms of a non-metal or metalloid to those atoms.", "Electrons between the atoms, as in an electride, count as an atom's unless the density has a maximum there."], "structure": {"cell": {"a": 3.967, "b": 7.373, "c": 9.853}, "sites": [["Ca", "2a", 0, 0, 0], ["Rh", "2b", 0, 0.5, 0.2403], ["Pd", "2b", 0, 0.5, 0.755], ["Al", "2b", 0, 0.5, 0.9997], ["Al", "4d", 0, 0.1865, 0.6547], ["Al", "4d", 0, 0.1932, 0.3474]], "relaxed_in": "r²SCAN", "starting_structure": "a calculated one from the Open Quantum Materials Database"}, "values": {"mean_charges_e": {"Ca": 1.41, "Rh": -4.06, "Pd": -3.51, "Al": 1.23}, "charges_of_unlike_sites_e": {"Al1": 1.36, "Al2": 1.29, "Al3": 1.11}, "mean_basin_volumes_Å3": {"Ca": 14.5, "Rh": 36.4, "Pd": 34.4, "Al": 11.8}}, "ground_state": {"method": "r²SCAN", "program": "our DFT code", "energy_above_hull_meV_per_atom": 77, "magnetic_order": "none"}, "run_times": {"this_property": ["Our DFT code, r²SCAN single point with Bader charges (8 atoms, 640 k-points): 25 s on 4 vCPUs (AMD EPYC)."]}}